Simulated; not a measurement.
{"material": "amorphous La₀.₉Ti₀.₁O₁.₅₅ on GaP", "family": "amorphous insulators on silicon, germanium and other cubic channels", "design": {"channel": "GaP", "host": "La", "guest": "Ti", "share": 0.1, "nitrogen": 0}, "what": "one periodic stack of amorphous La₀.₉Ti₀.₁O₁.₅₅ and GaP(001), with two interfaces", "formula": "Ga48La38Ti4O77P40", "method": "A stack is periodic, with two abrupt interfaces on GaP(001), and has no native oxide, interlayer, hydrogen or fixed charge. Both of the channel's faces end in Ga. The insulator has just enough extra anions to take the electrons of the faces' cut bonds. The insulator was melted and quenched between the faces by the learned potential PET-MAD, with every mass set to 25 u, under restraints that keep the channel whole, its back bonds free of anions, the anions apart and the film unpolarised. Then r²SCAN relaxed it for up to about eight steps at one k-point, with the channel's inner planes held, and lined up the two sides by the potentials at their atoms. The insulator's edges are medians over 6 cells of the glass alone, which PET-MAD quenched and r²SCAN relaxed. They are from PBE0 with 1/ε∞ of exact exchange, in one snapshot of PET-MAD's zero-point and 300 K vibrations. The channel's edges are HSE06's at r²SCAN's lattice, with the valence edge raised as spin–orbit coupling raises r²SCAN's. The code is our DFT code, but for the channel's lattice and spin–orbit shift and the glass's ε∞, which are VASP's.", "check_against_measurements": {"summary": "This method failed its check, against internal photoemission from one group on 12 channels and photoemission from seven groups on silicon. Between channels, a change in the insulator's conduction edge over the channel's valence edge was 0.68 eV off (root mean square), where 0.5 was allowed and predicting no change gives 0.70. A change of insulator was 0.69 eV off for electrons, against 0.64, and 0.87 for holes, against 0.92. Without silica, both were about twice as far off as predicting no change. Against internal photoemission, the conduction edges of insulators other than silica lay 0.5 eV too low on silicon, on average, and 0.5 eV too high on germanium. Barriers for holes were 0.7 eV too high on average, and Al₂O₃'s and HfO₂'s on silicon 0.9 to 2.3 eV too high. Nine of the alloy channels weren't compared, SiGe among them. The channel's gap, which the barrier for electrons subtracts, is unchecked, as are the density, the permittivity and the bonds.", "properties": {}}, "caveats": ["The potential feels no long-range field, and it sets where the ions near the interface end up, and so the interface's dipole. Melting eight pairs again in r²SCAN moved their mean barriers by up to 0.7 eV, and the standard errors leave that out.", "A stack has a gap if r²SCAN gives it over 0.3 eV at its one k-point. The others are averaged in, and the mean is unsound if they are the majority.", "By our own rule, a cell is partly crystallised if its cations' strongest Bragg peak is over half a perfect crystal's. Glassy ones have 0.15 to 0.4 of it, and some lie between.", "The hybrid's gaps of these glasses can miss those of real films by about 2 eV either way. Silica's is 9.9 eV against a measured 8.9 (Afanas'ev and Stesmans, 2000)."], "this_stack": {"electron_barrier_ev": 1.257, "hole_barrier_ev": 1.621, "r2scan_gap_at_one_k_point_ev": 1.995}, "mean_of_all_stacks": {"electron_barrier_ev": 1.304, "hole_barrier_ev": 1.574, "percent_with_a_gap": 100.0}, "partly_crystallised": false, "strongest_bragg_peak_of_the_cations": 0.389, "mean_atom_of_the_channel_faces": {"bonds_to_insulator_anions": 1.938, "bonds_to_insulator_cations": 0.0, "bonds_along_the_face": 0.0, "share_with_under_four_bonds": 0.062}, "largest_force_left_ev_angstrom": 0.074, "quench_ps": 13.8, "structure_from_learned_potential": {"lattice_angstrom": [[10.9, 0.0, 0.0], [0.0, 10.9, 0.0], [0.0, 0.0, 32.627]], "sites_fractional": [["Ga", 0.0286, 0.0086, 0.4212], ["Ga", 0.2348, 0.2259, 0.4198], ["Ga", 0.986, 0.4929, 0.4173], ["Ga", 0.2634, 0.7686, 0.4264], ["Ga", 0.4811, 0.9866, 0.4159], ["Ga", 0.7622, 0.2697, 0.4148], ["Ga", 0.514, 0.5183, 0.4176], ["Ga", 0.7407, 0.7414, 0.4214], ["P", 0.1278, 0.3748, 0.3788], ["P", 0.3707, 0.1231, 0.3756], ["P", 0.1313, 0.8719, 0.3789], ["P", 0.3682, 0.6275, 0.3799], ["P", 0.6191, 0.3751, 0.3758], ["P", 0.8772, 0.1185, 0.3796], ["P", 0.6282, 0.8763, 0.3781], ["P", 0.8775, 0.6333, 0.3777], ["Ga", 0.0003, 0.2498, 0.3356], ["Ga", 0.2487, 0.9975, 0.3339], ["Ga", 0.0029, 0.7527, 0.335], ["Ga", 0.2502, 0.5, 0.3354], ["Ga", 0.4974, 0.2485, 0.334], ["Ga", 0.7512, 0.0001, 0.3349], ["Ga", 0.4992, 0.7493, 0.3357], ["Ga", 0.751, 0.5029, 0.335], ["P", 0.125, 0.125, 0.2923], ["P", 0.375, 0.375, 0.2923], ["P", 0.125, 0.625, 0.2923], ["P", 0.375, 0.875, 0.2923], ["P", 0.625, 0.125, 0.2923], ["P", 0.875, 0.375, 0.2923], ["P", 0.625, 0.625, 0.2923], ["P", 0.875, 0.875, 0.2923], ["Ga", 0.0, 0.0, 0.2506], ["Ga", 0.25, 0.25, 0.2506], ["Ga", 0.0, 0.5, 0.2506], ["Ga", 0.25, 0.75, 0.2506], ["Ga", 0.5, 0.0, 0.2506], ["Ga", 0.75, 0.25, 0.2506], ["Ga", 0.5, 0.5, 0.2506], ["Ga", 0.75, 0.75, 0.2506], ["P", 0.125, 0.375, 0.2088], ["P", 0.375, 0.125, 0.2088], ["P", 0.125, 0.875, 0.2088], ["P", 0.375, 0.625, 0.2088], ["P", 0.625, 0.375, 0.2088], ["P", 0.875, 0.125, 0.2088], ["P", 0.625, 0.875, 0.2088], ["P", 0.875, 0.625, 0.2088], ["Ga", 0.0, 0.25, 0.167], ["Ga", 0.25, 0.0, 0.167], ["Ga", 0.0, 0.75, 0.167], ["Ga", 0.25, 0.5, 0.167], ["Ga", 0.5, 0.25, 0.167], ["Ga", 0.75, 0.0, 0.167], ["Ga", 0.5, 0.75, 0.167], ["Ga", 0.75, 0.5, 0.167], ["P", 0.125, 0.125, 0.1253], ["P", 0.375, 0.375, 0.1253], ["P", 0.125, 0.625, 0.1253], ["P", 0.375, 0.875, 0.1253], ["P", 0.625, 0.125, 0.1253], ["P", 0.875, 0.375, 0.1253], ["P", 0.625, 0.625, 0.1253], ["P", 0.875, 0.875, 0.1253], ["Ga", 0.9983, 0.0001, 0.0842], ["Ga", 0.2483, 0.2498, 0.0822], ["Ga", 0.005, 0.4986, 0.083], ["Ga", 0.2555, 0.7438, 0.0827], ["Ga", 0.4974, 0.9979, 0.0821], ["Ga", 0.7492, 0.252, 0.0847], ["Ga", 0.5001, 0.5007, 0.0822], ["Ga", 0.744, 0.7572, 0.083], ["P", 0.1288, 0.3787, 0.0379], ["P", 0.3715, 0.1216, 0.0396], ["P", 0.1333, 0.8783, 0.0425], ["P", 0.375, 0.6187, 0.0367], ["P", 0.631, 0.3762, 0.041], ["P", 0.8653, 0.1218, 0.0438], ["P", 0.6149, 0.8723, 0.0376], ["P", 0.8774, 0.6308, 0.0423], ["Ga", 0.0017, 0.2372, 0.0051], ["Ga", 0.2338, 0.0159, 0.9954], ["Ga", 0.0022, 0.7599, 0.0052], ["Ga", 0.2841, 0.4643, 0.9922], ["Ga", 0.5039, 0.2452, 0.0012], ["Ga", 0.7209, 0.0234, 0.0001], ["Ga", 0.5104, 0.7293, 0.9922], ["Ga", 0.7413, 0.5205, 0.0019], ["O", 0.3855, 0.8724, 0.4443], ["La", 0.6145, 0.7397, 0.6233], ["O", 0.6065, 0.132, 0.9747], ["O", 0.2762, 0.8046, 0.8598], ["O", 0.2943, 0.9464, 0.55], ["O", 0.0652, 0.5006, 0.6964], ["O", 0.3623, 0.3044, 0.6499], ["O", 0.4351, 0.8621, 0.6221], ["O", 0.9388, 0.0452, 0.6475], ["O", 0.5209, 0.7159, 0.5485], ["O", 0.9105, 0.703, 0.6466], ["O", 0.8906, 0.3133, 0.6278], ["O", 0.7739, 0.7834, 0.4761], ["La", 0.2714, 0.0541, 0.852], ["O", 0.4475, 0.7526, 0.9404], ["La", 0.2391, 0.7426, 0.9265], ["O", 0.3078, 0.4104, 0.7362], ["O", 0.5435, 0.0497, 0.4642], ["La", 0.072, 0.2086, 0.6508], ["O", 0.9095, 0.7285, 0.8564], ["O", 0.1053, 0.1681, 0.8811], ["La", 0.2008, 0.3753, 0.8861], ["O", 0.8503, 0.0656, 0.8776], ["O", 0.6338, 0.6233, 0.9743], ["La", 0.8, 0.7332, 0.9177], ["La", 0.6039, 0.6632, 0.7523], ["La", 0.3673, 0.072, 0.6047], ["Ti", 0.2222, 0.3323, 0.5691], ["O", 0.5893, 0.7772, 0.6922], ["O", 0.8164, 0.4886, 0.9515], ["O", 0.8962, 0.1562, 0.5272], ["La", 0.2658, 0.502, 0.6699], ["La", 0.7948, 0.0769, 0.5887], ["O", 0.4343, 0.5829, 0.6277], ["La", 0.8312, 0.8747, 0.8134], ["O", 0.2304, 0.9521, 0.9432], ["O", 0.307, 0.4812, 0.5536], ["La", 0.9525, 0.5352, 0.6066], ["O", 0.5301, 0.2563, 0.7648], ["La", 0.2444, 0.4884, 0.4833], ["O", 0.6532, 0.4544, 0.7862], ["La", 0.5084, 0.7632, 0.8569], ["O", 0.0297, 0.5903, 0.7801], ["La", 0.4203, 0.4155, 0.8063], ["O", 0.6993, 0.3038, 0.901], ["O", 0.2177, 0.7286, 0.6484], ["La", 0.3066, 0.7002, 0.583], ["La", 0.0023, 0.0329, 0.9289], ["O", 0.026, 0.0092, 0.8095], ["La", 0.1008, 0.0013, 0.7457], ["O", 0.0262, 0.5291, 0.4715], ["La", 0.097, 0.07, 0.5219], ["O", 0.7447, 0.2735, 0.7108], ["O", 0.6116, 0.8429, 0.7931], ["La", 0.0347, 0.8545, 0.6211], ["O", 0.4734, 0.4799, 0.4717], ["O", 0.1083, 0.1234, 0.9844], ["O", 0.7933, 0.9594, 0.9539], ["O", 0.011, 0.7795, 0.9509], ["La", 0.7242, 0.9802, 0.6951], ["O", 0.3504, 0.2585, 0.8564], ["O", 0.6474, 0.0071, 0.5401], ["O", 0.6462, 0.2196, 0.6282], ["La", 0.0924, 0.3946, 0.7574], ["La", 0.5285, 0.0444, 0.7874], ["O", 0.1735, 0.1644, 0.5884], ["La", 0.2126, 0.6826, 0.8032], ["O", 0.3876, 0.2491, 0.5595], ["O", 0.4115, 0.361, 0.9713], ["O", 0.2042, 0.4567, 0.8207], ["O", 0.2078, 0.7088, 0.4759], ["O", 0.9808, 0.9426, 0.4713], ["La", 0.9335, 0.1909, 0.8323], ["O", 0.9459, 0.3916, 0.8765], ["O", 0.1164, 0.3303, 0.5268], ["La", 0.9893, 0.7308, 0.5065], ["O", 0.6747, 0.6035, 0.8766], ["La", 0.3626, 0.8552, 0.6883], ["O", 0.9664, 0.9277, 0.5598], ["O", 0.2603, 0.0323, 0.6679], ["O", 0.3054, 0.0584, 0.7794], ["O", 0.6894, 0.8632, 0.8781], ["La", 0.8436, 0.54, 0.823], ["La", 0.3657, 0.203, 0.7132], ["Ti", 0.8471, 0.3546, 0.92], ["O", 0.8941, 0.9068, 0.7351], ["O", 0.4815, 0.9998, 0.8577], ["La", 0.5524, 0.4763, 0.9166], ["O", 0.7325, 0.1461, 0.7943], ["La", 0.6523, 0.0643, 0.9024], ["O", 0.0808, 0.6865, 0.5718], ["La", 0.9714, 0.6934, 0.7212], ["O", 0.7134, 0.9227, 0.6305], ["O", 0.8537, 0.5644, 0.5411], ["Ti", 0.7456, 0.3243, 0.6555], ["La", 0.4679, 0.8994, 0.5126], ["O", 0.1408, 0.4067, 0.6134], ["O", 0.8769, 0.3483, 0.7841], ["O", 0.4133, 0.5282, 0.8723], ["La", 0.5101, 0.3969, 0.5991], ["O", 0.922, 0.2442, 0.954], ["O", 0.1698, 0.7957, 0.7412], ["La", 0.7681, 0.0201, 0.4821], ["O", 0.8026, 0.6844, 0.7711], ["O", 0.1282, 0.2056, 0.7207], ["La", 0.5106, 0.2671, 0.4928], ["O", 0.6354, 0.6196, 0.4368], ["Ti", 0.7062, 0.2973, 0.7662], ["La", 0.8856, 0.3619, 0.5059], ["O", 0.6925, 0.4742, 0.6418], ["O", 0.2195, 0.5253, 0.9448], ["O", 0.5124, 0.0253, 0.7132], ["O", 0.1246, 0.1261, 0.4467], ["O", 0.3153, 0.2927, 0.463], ["O", 0.6306, 0.3947, 0.5378], ["La", 0.6453, 0.5929, 0.5084], ["O", 0.4224, 0.6448, 0.7911], ["O", 0.8721, 0.3814, 0.4354], ["O", 0.7186, 0.2326, 0.4685]]}, "structure_after_r2scan": {"lattice_angstrom": [[10.9, 0.0, 0.0], [0.0, 10.9, 0.0], [0.0, 0.0, 32.627]], "sites_fractional": [["Ga", 0.0287, 0.0111, 0.4207], ["Ga", 0.2352, 0.2282, 0.4189], ["Ga", 0.9873, 0.4941, 0.4163], ["Ga", 0.2665, 0.7695, 0.4266], ["Ga", 0.4829, 0.9871, 0.4158], ["Ga", 0.7638, 0.27, 0.4143], ["Ga", 0.515, 0.5182, 0.4172], ["Ga", 0.7397, 0.743, 0.4207], ["P", 0.1278, 0.3753, 0.3775], ["P", 0.3713, 0.123, 0.3751], ["P", 0.1326, 0.8726, 0.3787], ["P", 0.3694, 0.6281, 0.3793], ["P", 0.6195, 0.3748, 0.3752], ["P", 0.8779, 0.1192, 0.3787], ["P", 0.6276, 0.8767, 0.377], ["P", 0.8776, 0.6347, 0.3768], ["Ga", 0.0002, 0.2499, 0.3355], ["Ga", 0.2491, 0.9975, 0.334], ["Ga", 0.004, 0.7535, 0.335], ["Ga", 0.2509, 0.5005, 0.3353], ["Ga", 0.4977, 0.2482, 0.3339], ["Ga", 0.7516, 0.0004, 0.3348], ["Ga", 0.4992, 0.7493, 0.3357], ["Ga", 0.7512, 0.5032, 0.3352], ["P", 0.125, 0.125, 0.2923], ["P", 0.375, 0.375, 0.2923], ["P", 0.125, 0.625, 0.2923], ["P", 0.375, 0.875, 0.2923], ["P", 0.625, 0.125, 0.2923], ["P", 0.875, 0.375, 0.2923], ["P", 0.625, 0.625, 0.2923], ["P", 0.875, 0.875, 0.2923], ["Ga", 0.0, 0.0, 0.2506], ["Ga", 0.25, 0.25, 0.2506], ["Ga", 0.0, 0.5, 0.2506], ["Ga", 0.25, 0.75, 0.2506], ["Ga", 0.5, 0.0, 0.2506], ["Ga", 0.75, 0.25, 0.2506], ["Ga", 0.5, 0.5, 0.2506], ["Ga", 0.75, 0.75, 0.2506], ["P", 0.125, 0.375, 0.2088], ["P", 0.375, 0.125, 0.2088], ["P", 0.125, 0.875, 0.2088], ["P", 0.375, 0.625, 0.2088], ["P", 0.625, 0.375, 0.2088], ["P", 0.875, 0.125, 0.2088], ["P", 0.625, 0.875, 0.2088], ["P", 0.875, 0.625, 0.2088], ["Ga", 0.0, 0.25, 0.167], ["Ga", 0.25, 0.0, 0.167], ["Ga", 0.0, 0.75, 0.167], ["Ga", 0.25, 0.5, 0.167], ["Ga", 0.5, 0.25, 0.167], ["Ga", 0.75, 0.0, 0.167], ["Ga", 0.5, 0.75, 0.167], ["Ga", 0.75, 0.5, 0.167], ["P", 0.125, 0.125, 0.1253], ["P", 0.375, 0.375, 0.1253], ["P", 0.125, 0.625, 0.1253], ["P", 0.375, 0.875, 0.1253], ["P", 0.625, 0.125, 0.1253], ["P", 0.875, 0.375, 0.1253], ["P", 0.625, 0.625, 0.1253], ["P", 0.875, 0.875, 0.1253], ["Ga", 0.9979, 0.0001, 0.0841], ["Ga", 0.2479, 0.2502, 0.0822], ["Ga", 0.0048, 0.4995, 0.0831], ["Ga", 0.2551, 0.7439, 0.0824], ["Ga", 0.4968, 0.9989, 0.0822], ["Ga", 0.7488, 0.2523, 0.0843], ["Ga", 0.5005, 0.5008, 0.0819], ["Ga", 0.7437, 0.7569, 0.0828], ["P", 0.129, 0.3799, 0.0385], ["P", 0.3712, 0.1229, 0.0398], ["P", 0.1335, 0.8798, 0.0424], ["P", 0.3752, 0.6185, 0.0365], ["P", 0.6317, 0.3777, 0.0402], ["P", 0.8649, 0.1212, 0.0436], ["P", 0.6138, 0.8732, 0.0379], ["P", 0.8781, 0.6316, 0.0423], ["Ga", 0.0021, 0.2392, 0.0058], ["Ga", 0.233, 0.0183, 0.9951], ["Ga", 0.0004, 0.7631, 0.0046], ["Ga", 0.2824, 0.465, 0.9918], ["Ga", 0.5026, 0.2469, 0.0009], ["Ga", 0.7191, 0.0237, 0.9995], ["Ga", 0.51, 0.731, 0.9918], ["Ga", 0.7435, 0.5235, 0.0009], ["O", 0.3902, 0.8713, 0.4439], ["La", 0.6125, 0.7357, 0.6232], ["O", 0.6027, 0.1306, 0.975], ["O", 0.2706, 0.8, 0.8601], ["O", 0.2907, 0.954, 0.5484], ["O", 0.0588, 0.4976, 0.6944], ["O", 0.3524, 0.3039, 0.6474], ["O", 0.4299, 0.8652, 0.6212], ["O", 0.9439, 0.0495, 0.6442], ["O", 0.5233, 0.72, 0.5483], ["O", 0.9023, 0.7053, 0.6452], ["O", 0.8846, 0.3153, 0.627], ["O", 0.7688, 0.7882, 0.4749], ["La", 0.2598, 0.0467, 0.8492], ["O", 0.4462, 0.7472, 0.9396], ["La", 0.2342, 0.7434, 0.9269], ["O", 0.3041, 0.4167, 0.7342], ["O", 0.5458, 0.052, 0.4633], ["La", 0.0703, 0.2154, 0.6508], ["O", 0.9081, 0.7297, 0.8558], ["O", 0.1048, 0.1666, 0.8809], ["La", 0.2123, 0.3736, 0.8847], ["O", 0.845, 0.0901, 0.8811], ["O", 0.6378, 0.631, 0.9748], ["La", 0.7985, 0.7387, 0.9166], ["La", 0.5989, 0.6642, 0.7537], ["La", 0.3634, 0.0767, 0.6046], ["Ti", 0.2194, 0.3347, 0.5688], ["O", 0.5848, 0.776, 0.6925], ["O", 0.8134, 0.4915, 0.9497], ["O", 0.894, 0.1613, 0.5284], ["La", 0.2599, 0.5054, 0.6686], ["La", 0.79, 0.0866, 0.591], ["O", 0.4319, 0.5867, 0.6276], ["La", 0.8294, 0.8739, 0.8111], ["O", 0.2289, 0.9526, 0.9434], ["O", 0.3081, 0.4832, 0.5539], ["La", 0.946, 0.5376, 0.606], ["O", 0.5271, 0.2599, 0.7627], ["La", 0.2455, 0.4906, 0.4841], ["O", 0.6505, 0.4558, 0.787], ["La", 0.5069, 0.7743, 0.8562], ["O", 0.0241, 0.5922, 0.7788], ["La", 0.4186, 0.4143, 0.805], ["O", 0.6871, 0.307, 0.9045], ["O", 0.2108, 0.7302, 0.6471], ["La", 0.3032, 0.7042, 0.5829], ["La", 0.9985, 0.0407, 0.9295], ["O", 0.0288, 0.0084, 0.8094], ["La", 0.0995, 0.0007, 0.7441], ["O", 0.0283, 0.5324, 0.4697], ["La", 0.0959, 0.073, 0.5224], ["O", 0.739, 0.2989, 0.7097], ["O", 0.6114, 0.851, 0.7901], ["La", 0.0277, 0.8579, 0.6197], ["O", 0.4737, 0.4842, 0.4711], ["O", 0.1109, 0.1292, 0.9843], ["O", 0.7887, 0.9582, 0.9533], ["O", 0.0068, 0.783, 0.9505], ["La", 0.7121, 0.9667, 0.6968], ["O", 0.3413, 0.2481, 0.8472], ["O", 0.6416, 0.0181, 0.5407], ["O", 0.6404, 0.2327, 0.627], ["La", 0.0887, 0.3973, 0.7566], ["La", 0.5234, 0.052, 0.7873], ["O", 0.17, 0.1683, 0.5876], ["La", 0.2078, 0.6825, 0.8026], ["O", 0.3862, 0.2503, 0.5576], ["O", 0.4088, 0.3611, 0.9709], ["O", 0.2003, 0.4608, 0.8199], ["O", 0.2099, 0.7103, 0.4757], ["O", 0.9795, 0.9446, 0.4699], ["La", 0.9333, 0.1932, 0.8313], ["O", 0.9322, 0.3883, 0.875], ["O", 0.1176, 0.3332, 0.5254], ["La", 0.9891, 0.7334, 0.5064], ["O", 0.6651, 0.6118, 0.8752], ["La", 0.3576, 0.8577, 0.6878], ["O", 0.9656, 0.9275, 0.5569], ["O", 0.2545, 0.034, 0.6677], ["O", 0.3013, 0.0466, 0.7764], ["O", 0.6937, 0.873, 0.8758], ["La", 0.8406, 0.5406, 0.823], ["La", 0.3617, 0.2057, 0.7122], ["Ti", 0.8406, 0.3523, 0.92], ["O", 0.8946, 0.9048, 0.7341], ["O", 0.4756, 0.9972, 0.857], ["La", 0.5527, 0.4836, 0.9187], ["O", 0.7304, 0.149, 0.7922], ["La", 0.647, 0.0687, 0.9028], ["O", 0.0778, 0.6878, 0.5701], ["La", 0.9686, 0.6931, 0.7196], ["O", 0.7115, 0.9239, 0.6306], ["O", 0.8528, 0.565, 0.5387], ["Ti", 0.7404, 0.3379, 0.6539], ["La", 0.4685, 0.9059, 0.5138], ["O", 0.1345, 0.4112, 0.6116], ["O", 0.8747, 0.3503, 0.7834], ["O", 0.4027, 0.4952, 0.8749], ["La", 0.5052, 0.4013, 0.5973], ["O", 0.9199, 0.2474, 0.9552], ["O", 0.1674, 0.7922, 0.7388], ["La", 0.7695, 0.0221, 0.4843], ["O", 0.7975, 0.6858, 0.7707], ["O", 0.1261, 0.2076, 0.7209], ["La", 0.5116, 0.2678, 0.4927], ["O", 0.6415, 0.6149, 0.4348], ["Ti", 0.7046, 0.3028, 0.7654], ["La", 0.8854, 0.3644, 0.5053], ["O", 0.6938, 0.4879, 0.6365], ["O", 0.2155, 0.5269, 0.9452], ["O", 0.5065, 0.028, 0.7122], ["O", 0.1268, 0.1271, 0.4456], ["O", 0.3191, 0.2979, 0.4604], ["O", 0.6291, 0.3975, 0.5363], ["La", 0.6448, 0.5962, 0.5077], ["O", 0.4222, 0.6484, 0.7945], ["O", 0.8751, 0.381, 0.4336], ["O", 0.7208, 0.2342, 0.4676]]}, "definitions": "The barrier for holes is the channel's valence edge less the insulator's, and that for electrons is the insulator's conduction edge less the channel's. By our own rule, the glass's valence edge passes over one filled level for every 20 anions, which in oxides usually puts it 0.2 to 0.7 eV under the highest, and with nitrogen can put it further. Its conduction edge passes over up to as many empty levels that are spread over fewer than ten atoms.", "run_times": ["r²SCAN and HSE06 on the channel's crystal in our DFT code (8 atoms): 15 s on 16 vCPUs (AMD EPYC).", "melt, quench and vibrations of the glass with PET-MAD, 6 runs (92 atoms): 1,781 to 1,910 s each on 4 vCPUs (AMD EPYC).", "r²SCAN relaxation of the glass in our DFT code, 6 runs (92 atoms): 167 to 620 s each on 16 vCPUs (AMD EPYC).", "levels of the glass in our DFT code, once with HSE06 and twice with dielectric-dependent PBE0, 6 runs (92 atoms): 241 to 458 s each on 16 vCPUs (AMD EPYC, Intel Xeon).", "melt and quench of the insulator on the channel with PET-MAD, 10 runs (207 atoms): 588 to 1,758 s each on 16 vCPUs (AMD EPYC, Intel Xeon).", "r²SCAN relaxation of the stack in our DFT code, 10 runs (207 atoms): 202 to 767 s each on 16 vCPUs (AMD EPYC, Intel Xeon)."]}